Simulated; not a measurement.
{"formula": "FeCl2", "space_group": "C2/m", "property": "electronic permittivity and Born charges", "method": {"name": "HSE06 perturbation theory, with the ions held, on the structure from r²SCAN+U+rVV10 (U = 2.5 eV on Fe), in its magnetic order", "program": "dft", "known_error": "In our tests of HSE06 on 15 magnetic insulators, beside four in which it gave no value or didn't finish, the electronic permittivity was typically 6% from the measured one, and no crystal's mean error was much over 10%, except in two compounds of Eu, whose values were 20 and 51% too high, but no tested crystal was made of layers or chains."}, "notes": ["The indices and the reflectance, at normal incidence, hold well below the gap and above the vibrations, and the polarisability is by Clausius and Mossotti's relation. A single permittivity is a mean over directions, and the single index and the reflectance follow from the mean electronic permittivity. The principal indices are listed lowest first, and the birefringence is their spread.", "Tensors have x along a and y in the plane of a and b, and a Born tensor is that of the atom at its site's listed position, with a row for each direction of the field.", "The structure's stability wasn't tested in HSE06.", "The remaining notes are on the crystal's structure and ground state.", "In our tests on five chlorides and bromides, the gap in r²SCAN with a U was up to 1.5 eV too narrow.", "r²SCAN+U+rVV10 can choose the wrong magnetic order, or give one to a crystal that really has none.", "With a U, an order of the d orbitals can distort a crystal far more than it really does."], "caution": "The crystal's structure or ground state is in some doubt; see the notes after the results.", "values": {"electronic_permittivity": 3.34, "refractive_index": 1.83, "principal_refractive_indices": [1.703, 1.877, 1.9], "birefringence": 0.197, "reflectance_below_the_gap": 0.086, "electronic_polarisability_Å3_per_formula_unit": 6.79, "electronic_permittivity_tensor": [[3.52, 0, 0.01], [0, 3.61, 0], [0.01, 0, 2.9]], "born_charges_e": [{"site": "Fe", "mean": 2.1, "tensor": [[2.34, 0, 0.08], [0, 2.58, 0], [0.04, 0, 1.38]]}, {"site": "Cl", "mean": -1.05, "tensor": [[-1.17, 0, -0.04], [0, -1.29, 0], [-0.02, 0, -0.69]]}]}, "measured": ["Measured on FeCl2 (lawrencite, R-3m): refractive index 1.567 (at 589 nm, hexagonal crystal).", "Measured on FeCl2 (lawrencite, R-3m): refractive index 1.567 (at 589 nm).", "Measured on FeCl2 (R-3m): refractive index 1.567 (at 589 nm, 298 K)."], "structure": {"cell": {"a": 6.283, "b": 3.543, "c": 6.211, "beta": 110.33}, "sites": [["Fe", "2a", 0, 0, 0], ["Cl", "4i", 0.2529, 0, 0.7629]], "relaxed_in": "r²SCAN+U+rVV10 (U = 2.5 eV on Fe)", "starting_structure": "a calculated one from the Materials Project"}, "ground_state": {"method": "r²SCAN+U+rVV10", "program": "dft", "energy_above_hull_meV_per_atom": 0, "magnetic_order": "antiferromagnetic"}, "notes_on_the_results": {"notes": ["Light that passes straight through the layers has indices of 1.877 and 1.900, which differ by 0.023.", "The remaining notes are on the crystal's structure and ground state.", "The crystal's relaxation began in space group R-3m with 3 atoms in the primitive cell, and didn't keep that symmetry.", "Learned potentials relaxed some other structures of this formula and put them higher, and DFT didn't calculate them, so one may still be lower."]}, "run_times": {"this_property": ["HSE06 single point (6 atoms, 36 k-points, spin-polarised): 65 s on 16 vCPUs (Intel Xeon).", "HSE06 DFPT permittivity and Born charges with their ground state (6 atoms, 36 k-points, 144-point k-mesh for the field's response in a reduced basis, 240-point k-mesh for the sum of the electric susceptibility, 16-point k-mesh for the exact exchange in that response, spin-polarised): 17 min on 32 vCPUs (Intel Xeon).", "Together these used 9.5 vCPU-hours."]}}